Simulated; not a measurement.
{"formula": "Mg3AuZn", "space_group": "Imma", "property": "optical response and colour of a metal", "method": {"name": "r²SCAN", "program": "dft", "known_error": "In our tests on 21 metals, its reflectance near 633 nm missed the measured one by 4 percentage points in the median, but by 19 to 28 in copper, TiN and AuAl₂, and in an earlier test by 38 in VN."}, "notes": ["The spectrum is that of independent particles, without local fields or spin–orbit coupling. The free electrons' damping isn't calculated, but taken as 0.1 eV. The transitions between bands are smeared by 0.1 eV, and their lifetimes, which would smooth peaks and dips, are left out.", "A reflectance is a flat surface's at normal incidence, and the colour is that of its mirror reflection in daylight. They and ε are means over polarisations. The film is free-standing and has that mean ε, and the sunlight is AM1.5G. The sphere is far smaller than the wavelength, and a value for a range is a mean over photon energy. The dip is the lowest clear local minimum from 390 to 750 nm, and its place is only rough.", "r²SCAN puts the filled d bands of Au too high, so any transitions from them begin too low, in a true metal by some tenths of an eV.", "The lowest plasmon is taken as the first energy at which ε₁ rises through zero with an ε₂ under 2, or under 5 if that zero is sharp. The strongest peak of energy loss can lie far higher. Over 8 eV ε₁ often grazes zero, so the plasmon can be many eV wide, and another zero could have counted. Its energy hasn't been tested against measurement."], "structure": {"cell": {"a": 4.491, "b": 13.093, "c": 13.659}, "sites": [["Mg", "8h", 0, 0.1166, 0.0016], ["Mg", "8h", 0, 0.122, 0.6664], ["Mg", "8h", 0, 0.1242, 0.3407], ["Au", "8h", 0, 0.0038, 0.1689], ["Zn", "4e", 0, 0.25, 0.5065], ["Zn", "4e", 0, 0.25, 0.8455]], "relaxed_in": "r²SCAN", "starting_structure": "a calculated one from the Alexandria database"}, "values": {"unscreened_plasma_energy_of_free_electrons_eV": 4.83, "least_unscreened_plasma_energy_over_polarisations_eV": 4.2, "polarisation_of_plasmon_and_onset": "along a", "lowest_plasmon_eV": 9.67, "interband_onset_eV": null, "reflectance_percent": {"450 nm": 74, "550 nm": 72, "633 nm": 70, "650 nm": 71}, "permittivity_at_633_nm": {"ε1": -14, "ε2": 20}, "dip_in_reflectance": {"wavelength_nm": 610, "reflectance_percent": 70}, "interband_ε2": {"0.5 eV": 110, "0.75 eV": 59, "1 eV": 45, "1.25 eV": 34, "1.5 eV": 26, "2 eV": 20, "3 eV": 7.5, "5 eV": 2.3}, "plasmonic_quality_−ε1/ε2_at_633_nm": 0.7, "colour_CIELAB": {"L*": 88, "a*": -1, "b*": -1, "C*": 2}, "sunlight_absorbed_by_an_opaque_piece_percent": 25, "daylight_through_a_10_nm_film_percent": 20, "width_of_hyperbolic_range_eV": 0.0, "absorption_of_a_small_sphere_in_water_um2_per_um3": {"400 to 700 nm": 13, "700 to 1350 nm": 3.4}, "mean_interband_ε2_from_800_to_2500_nm": 49}, "ground_state": {"method": "r²SCAN", "program": "dft", "energy_above_hull_meV_per_atom": 101, "magnetic_order": "none"}, "notes_on_the_results": {"notes": ["The free electrons' plasma energy is 4.83 eV (5.8 along a, 4.2 along b and 4.4 along c). The plasmon is given for light polarised along a, where the crystal conducts best. With the transitions between bands, the lowest plasmon lies at 9.67 eV, where that polarisation's ε₁ rises through zero and ε₂, with the free electrons' part, is 0.88.", "For light polarised along a, the ε₂ of the transitions between bands is already over 1 at 0.3 eV, the lowest energy that is looked at, so no onset is given. A clear window, in which it stays under 1 just above the plasmon, is looked for only where the plasmon lies under 5 eV.", "At 633 nm, depending on the polarisation, it reflects 70% along a, 72% along b and 68% along c, a contrast of 5 points by the unrounded values.", "The absorption of a small sphere of it in water has no strong, clear peak between 0.5 and 5 eV, but rises to 230 μm² per μm³ by 5 eV. The sphere's plasmon needs ε₁ near −3.5 and a small ε₂."]}, "run_times": {"this_property": ["r²SCAN single point with independent-particle optics (20 atoms, 160 k-points, 80-point k-mesh for the optics, 240 bands, k·p interpolation between the k-points): 2.0 min on 16 vCPUs (Intel Xeon)."]}}